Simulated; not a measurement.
{"formula": "LaScO3", "space_group": "Pnma", "property": "point defect", "of": {"defect": "Mg on Sc's site"}, "method": {"name": "r²SCAN supercell at one k-point, searched from several starting structures in PBEsol, corrected for its size, and set against HSE06's band edges", "program": "VASP 6.6.1, with our DFT code for the band edges and the permittivity, and pydefect 0.10.1 for the correction", "known_error": "Twenty-four acceptors' levels were 0.26 eV from measured ones on average, and mostly too deep, and localised holes were up to 0.8 eV too deep; formation energies were 0.5 eV off for Schottky and Frenkel pairs, nearly all in halides, and a like calculation of neutral oxygen vacancies was 0.8 eV off."}, "notes": ["Charges from +3 to −1 were calculated, in a supercell of 80 atoms whose images lie 11.4 Å apart. There, at one mean-value k-point, away from Γ, VASP relaxed twelve defect structures with PBEsol, and then, with r²SCAN, the best at each charge that the defect held. A relaxation stops, often at its first step in the second functional, once it is predicted to gain under 4 meV more in the first or 8 meV in the second, and that gain is counted. One that runs out of steps may have up to 50 meV left. The size correction (after Kumagai and Oba) uses a static permittivity of 29 to 31 by axis.", "The remaining notes are on the crystal's structure and ground state.", "The gap in r²SCAN is typically 20 to 30% too narrow, by our tests."], "caution": "Some of these results are doubtful; see the notes after them.", "values": {"host_band_gap_eV": 5.85, "stable_charges": [1, 0, -1], "transition_levels": [{"charges": "+1/0", "above_valence_band_eV": null, "below_conduction_band_eV": null}, {"charges": "0/-1", "above_valence_band_eV": 0.56, "below_conduction_band_eV": 5.29, "kind": "hole localised at the defect"}], "formation_energy_with_fermi_level_at_valence_band_top_eV": {"+1": 1.08, "0": 1.63, "-1": 2.19}, "formation_energy_with_fermi_level_in_mid_gap_eV": -0.73, "growth_for_these_energies": {"favours_the_defect": "most", "chemical_potentials_from_elements_at_0_K_eV": {"Mg": -4.85, "Sc": -8.31}, "in_equilibrium_with": ["O₂ gas at 1000 K and 1 bar", "solid La₂O₃ from the Materials Project", "solid MgO from the Materials Project"]}, "unpaired_electrons": {"+1": 0, "0": 1, "-1": 0}, "capture_of_a_carrier": {"charge_before": 0, "captures": "electron", "zero_phonon_line_eV": 5.28, "relaxation_energy_eV": 1.01, "mean_phonon_energy_meV": 54, "huang_rhys_factor": 18.8, "classical_barrier_to_nonradiative_capture_eV": 4.52, "emission_peak_if_radiative_eV": 4.27, "emission_width_at_300_K_eV": 0.62}}, "structure": {"cell": {"a": 5.796, "b": 8.097, "c": 5.678}, "sites": [["La", "4c", 0.0438, 0.25, 0.4891], ["Sc", "4a", 0, 0, 0], ["O", "4c", 0.4679, 0.25, 0.598], ["O", "8d", 0.2042, 0.5522, 0.7043]], "relaxed_in": "r²SCAN", "starting_structure": "a measured one from the Crystallography Open Database"}, "ground_state": {"method": "r²SCAN", "program": "our DFT code", "energy_above_hull_meV_per_atom": 0, "magnetic_order": "none"}, "notes_on_the_results": {"notes": ["Aligned by the mean electrostatic potential, HSE06's valence-band top lies 0.70 eV below r²SCAN's, and its conduction-band bottom 0.62 eV above r²SCAN's, whose gap is 4.53 eV with the supercell's settings. Unless it is said below, a deep level stays put while those edges move, so its depth changes by that edge's shift.", "The level (+1/0) isn't settled, since if the localised hole comes out too deep, it comes out too near the valence band. The crossing (+1/−1) doesn't depend on that, and lies 0.55 eV above the valence-band top. At the level (0/−1) the hole is localised on a pair of O that were 2.93 Å apart. Its energy is taken from the orbital that it empties, in the distorted cell with that orbital filled, since r²SCAN would spread it out, and moves with the valence-band top from r²SCAN to HSE06.", "At a charge of −1, it has 6 O at 2.11 Å, where Sc had 6 O at 2.11 Å. At a charge of +1, it has 6 O at 1.98 to 2.16 Å, where Sc had 6 O at 2.11 Å, and one O atom has moved 0.9 Å off its site. At a charge of 0 the defect has the localised hole. It is shared by two O, which close from 2.93 to 2.62 Å and hold 38% of its orbital each.", "At a charge of 0 the defect can capture an electron from the conduction-band bottom, which frees 5.28 eV. The atoms then move, by 2.5 amu^½ Å in mass-weighted distance, and give 1.01 eV to phonons, so the emission peaks at 4.27 eV. Of that relaxation, 0.34 eV is the correction for the cell's size, mostly for the ions' polarisation beyond it. The motion and its forces are only those within the cell. By the forces that set off that motion, the phonons' mean energy is 54 meV, and so the Huang–Rhys factor is 19. That makes the band 0.55 eV wide at half its height in the cold, and 0.62 eV at 300 K. The two states' parabolas cross 4.5 eV up, which is the classical barrier to capture without light. Any error in HSE06's gap passes into these energies. Stiff modes rule the phonons' mean energy, so the Huang–Rhys factor is a lower bound. In our tests in GaN, this method's emission peaks were 0.15 to 0.9 eV too low.", "Much of the conduction-band bottom lies on La, whose 4f levels r²SCAN misplaces, so the defect's levels are less sure than usual. Not every starting structure settled in the search for a distortion that traps a hole at a charge of −1, so a lower state at a charge of 0 may have been missed.", "By this method a hole also traps itself in the perfect crystal, by 0.35 eV, so no more than the rest of its depth binds it to the defect.", "These numbers aren't settled, and are only for information. Counted from the valence-band top, the runs put the level (+1/0) at 0.55 eV.", "O₂ is taken as no richer than at 1000 K and 1 bar, and all else is at 0 K. With the Fermi level less than 3.65 eV below the conduction-band bottom its energy is below zero, so it would form until it had pushed the Fermi level back.", "The charge 0 is stable by only 0.01 eV, which is within this method's error, so it may not be stable at all. This Mg has no valence electron left to give once the defect's charge is −1, so at +1 the further holes are on the host's atoms, some of which may have formed a new bond. Only the nearest neighbours are listed, so longer bonds may be left out. HSE06 often makes so wide a gap too narrow, by a few tenths of an eV or, in the widest, by over 2 eV, so levels may lie further from one edge or both than is given, and one just inside the true gap may be missed. The edges' error also passes into the formation energies of charged states, and of those with a shallow or localised carrier."]}, "run_times": {"this_property": ["Our DFT code, r²SCAN single point (20 atoms, 36 k-points): 10 s on 4 vCPUs (AMD EPYC).", "Our DFT code, HSE06 single point with band energies (20 atoms, 24 k-points, bands at 4 k-points): 71 s on 16 vCPUs (AMD EPYC).", "Our DFT code, r²SCAN single point with band energies (20 atoms, 90 k-points, bands at 4 k-points): 12 s on 4 vCPUs (AMD EPYC).", "Our DFT code, r²SCAN DFPT Γ-point phonons, permittivity and Born charges with their ground state (20 atoms, 36 k-points, further k-points of its own for the field's response): 31 s on 16 vCPUs (AMD EPYC).", "pydefect, finite-size charge corrections, 18 runs: 2 to 4 s each on 4 vCPUs (AMD EPYC), summing to 48 s.", "Its runs, timed or not, include those on the perfect crystal, and any on an element, but not those behind its hull of competing phases."]}}